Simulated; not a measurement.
{"formula": "Ca2Ni3ZnP4", "space_group": "P-4m2", "property": "Bader charges", "method": {"name": "r²SCAN, with Bader's analysis of the density", "program": "our DFT code", "known_error": "In our tests on over 100 crystals, our DFT code's and VASP's mean charges of an element differed by 0.01 e in the median, and by about 0.3 e at most, in perchlorates, where our DFT code's match a calculation with all the electrons."}, "notes": ["Sites are numbered by element in the order of the structure's list, and are given only where an element's atoms differ by 0.05 e or more.", "A Bader charge is not an oxidation state: in a salt it's usually smaller, and in an alloy it also counts how the atoms share the space.", "Our own script averages the atoms' charges, and gives any maximum of the density on a bond between two like atoms of a non-metal or metalloid to those atoms.", "Electrons between the atoms, as in an electride, count as an atom's unless the density has a maximum there."], "structure": {"cell": {"a": 3.978, "c": 9.456}, "sites": [["Ca", "2g", 0, 0.5, 0.2604], ["Ni", "1a", 0, 0, 0], ["Ni", "2g", 0, 0.5, 0.6137], ["Zn", "1b", 0.5, 0.5, 0], ["P", "1c", 0.5, 0.5, 0.5], ["P", "1d", 0, 0, 0.5], ["P", "2g", 0, 0.5, 0.8557]], "relaxed_in": "r²SCAN", "starting_structure": "a calculated one from the Alexandria database"}, "values": {"mean_charges_e": {"Ca": 1.4, "Ni": -0.06, "Zn": 0.51, "P": -0.79}, "charges_of_unlike_sites_e": {"Ni1": 0.0, "Ni2": -0.09, "P1": -0.5, "P2": -0.49, "P3": -1.08}, "mean_basin_volumes_Å3": {"Ca": 12.3, "Ni": 12.7, "Zn": 12.4, "P": 18.6}}, "ground_state": {"method": "r²SCAN", "program": "our DFT code", "energy_above_hull_meV_per_atom": 84, "magnetic_order": "none"}, "run_times": {"this_property": ["Our DFT code, r²SCAN single point with Bader charges (10 atoms, 588 k-points): 31 s on 4 vCPUs (AMD EPYC)."]}}